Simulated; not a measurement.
{"formula": "Pb5GeSe6", "space_group": "C2/m", "property": "orbital make-up of the electronic states", "method": {"name": "r²SCAN+rVV10, with Löwdin's projections of the states", "program": "our DFT code", "known_error": "In our tests on 61 crystals, our DFT code and VASP agreed within 0.05 eV on a centre and 1 point on a share nine times in ten, but another choice of orbitals often changes a share by 10 to 60% of itself, and typically moves a centre by 0.1 eV, or by 0.3 for an early metal's d and 0.7 for a metal's p."}, "notes": ["Our DFT code projects the states on free atoms' orbitals, made orthogonal by Löwdin's method, and our own script averages over energy, so counts and shares are approximate.", "A shell's centre is the mean energy of the middle 80% of its filled states, over all its element's atoms, and its marks are the means around their 10% and 90% points. Its count includes its share of the bonds, so a formally empty shell has one too.", "Energies are from the valence-band top, and states are counted down to −17 eV. A shell may have gaps between its marks, so its centre is a mean and needn't be a level. Weight in a distant band can pull a mark far out, and the centre too.", "The shares of the highest filled and the lowest empty state are means over any states that are degenerate with them. Those within 0.3 eV can differ, since a flatter band nearby can outweigh that state.", "The rest of the states lies in shells that aren't named, such as most elements' outer s, or in no orbital, as between the atoms.", "These states are calculated without spin–orbit coupling, which would split Pb 6p and Se 4p, and could mix or swap the make-up of the band edges.", "The remaining notes are on the crystal's structure and ground state.", "Without spin–orbit coupling, the gap in r²SCAN+rVV10 of a compound of Pb, Bi or Po can be far wider than the real one, as it is in PbTe and Bi₂Te₃.", "With spin–orbit coupling a gap in r²SCAN+rVV10 is usually too narrow, so it needn't be nearer the real one than the gap without."], "structure": {"cell": {"a": 7.43, "b": 12.835, "c": 7.415, "beta": 109.42}, "sites": [["Pb", "2a", 0, 0, 0], ["Pb", "4g", 0, 0.3315, 0], ["Pb", "4h", 0, 0.167, 0.5], ["Ge", "2d", 0, 0.5, 0.5], ["Se", "4i", 0.2645, 0, 0.7461], ["Se", "8j", 0.2376, 0.3416, 0.7383]], "relaxed_in": "r²SCAN+rVV10", "starting_structure": "a calculated one from the Alexandria database"}, "values": {"filled_shells": {"Pb 6s": {"electrons_per_atom": 1.9, "centre_eV": -7.69, "lower_mark_eV": -9.8, "upper_mark_eV": -1.8}, "Pb 6p": {"electrons_per_atom": 1.6, "centre_eV": null, "lower_mark_eV": null, "upper_mark_eV": -1.6}, "Ge 4s": {"electrons_per_atom": 1.9, "centre_eV": -7.1, "lower_mark_eV": -9.9, "upper_mark_eV": -1.0}, "Ge 4p": {"electrons_per_atom": 1.8, "centre_eV": null, "lower_mark_eV": null, "upper_mark_eV": -1.8}, "Se 4p": {"electrons_per_atom": 4.5, "centre_eV": -2.67, "lower_mark_eV": -6.0, "upper_mark_eV": -1.0}}, "shares_within_0.3_eV_of_the_valence_band_top_percent": {"Se 4p": 62, "Pb 6s": 19, "Pb 6p": 8, "Ge 4s": 7, "Ge 4p": 1, "the rest": 3}, "shares_within_0.3_eV_of_the_conduction_band_bottom_percent": {"Pb 6p": 57, "Ge 4p": 13, "Se 4p": 7, "Pb 6s": 1, "the rest": 21}, "shares_of_the_highest_filled_state_percent": {"Se 4p": 69, "Pb 6s": 21, "Ge 4s": 8, "the rest": 2}, "shares_of_the_lowest_empty_state_percent": {"Pb 6p": 61, "Ge 4p": 15, "the rest": 24}}, "ground_state": {"method": "r²SCAN+rVV10", "program": "our DFT code", "energy_above_hull_meV_per_atom": 33, "magnetic_order": "none"}, "notes_on_the_results": {"notes": ["Part of Pb 6p lies far down, among the s bands, which pull its lower mark down to −12.8 eV, and can pull its centre too, which comes out at −4.21 eV, so neither is given as a value.", "Part of Ge 4p lies far down, among the s bands, which pull its lower mark down to −11.4 eV, and can pull its centre too, which comes out at −4.04 eV, so neither is given as a value."]}, "run_times": {"this_property": ["Our DFT code, r²SCAN+rVV10 single point with density of states (12 atoms, 5×5×5 k-mesh, 648-point k-mesh for the density of states): 35 s on 16 vCPUs (AMD EPYC)."]}}